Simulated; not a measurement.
{"formula": "NaBaIrF6", "space_group": "P312", "property": "Mössbauer parameters", "of": {"nucleus": "193Ir"}, "method": {"name": "r²SCAN", "program": "dft", "known_error": "These runs use's own PAW data, which differ from the ground state's."}, "notes": ["Spin–orbit coupling is left out, which can move the gradients at and beside Ir. In our tests it moved some heavy elements' by next to nothing, and Bi's in Bi₂Se₃ by over half.", "The remaining notes are on the crystal's structure and ground state.", "In our tests on compounds of Rh, Ir, Pd, Pt or Au with oxygen or a halogen, the gap in r²SCAN was typically 30 to 50% narrower than HSE06's, which may itself be too wide.", "With spin–orbit coupling a gap in r²SCAN is usually too narrow, so it needn't be nearer the real one than the gap without."], "values": {"sites": {"Ir": {"isomer_shift_mm_per_s": -3.14, "quadrupole_splitting_mm_per_s": 0.02, "Vzz_1e21_V_per_m2": 0.117, "asymmetry": 0, "Vzz_axis": "along c"}}}, "structure": {"cell": {"a": 5.61, "c": 5.569}, "sites": [["Na", "1a", 0, 0, 0], ["Ba", "1d", "1/3", "2/3", 0.5], ["Ir", "1e", "2/3", "1/3", 0], ["F", "6l", 0.368, 0.0451, 0.791]], "relaxed_in": "r²SCAN", "starting_structure": "a calculated one from the Alexandria database"}, "ground_state": {"method": "r²SCAN", "program": "dft", "energy_above_hull_meV_per_atom": 51, "magnetic_order": "none"}, "notes_on_the_results": {"notes": ["The parameters are for atoms at rest. Velocities are for the γ ray of 73 keV. The splitting has the sign of eQVzz, for the ground level's tabulated quadrupole moment Q of +751 mb (Stone, IAEA, INDC(NDS)-0833, 2021).", "By Löwdin's projections in the DFT code, Ir's d orbitals hold 7.16 electrons, and dxy + dx²−y² − (dxz + dyz)/2 − dz² is +0.02, with z along the axis of Vzz. These counts move charge from anions to cations, so they compare only between sites with like neighbours, and to about 0.03 electron. A positive imbalance makes Vzz more positive, but uneven p orbitals, which aren't counted, often outweigh it.", "The isomer shift is against Ir metal, from the density at the nucleus by a straight line that is fitted to the measured shifts of 7 sites. So few sites make the known error itself unsure, and five of them are complex ions, which we calculated in salts of our own choice."]}, "run_times": {"this_property": ["r²SCAN single point with electric field gradients (9 atoms, 7×7×7 k-mesh): 17 s on 4 vCPUs (Intel Xeon).", "r²SCAN single point (9 atoms, 7×7×7 k-mesh): 18 s on 4 vCPUs (Intel Xeon).", "Together these used 2.3 vCPU-minutes."]}}